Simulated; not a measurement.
{"formula": "Ga2GeTe4", "space_group": "I-42m", "property": "plasma frequency and Fermi velocity", "method": {"name": "r²SCAN+rVV10", "program": "The DFT code and BoltzTraP2 26.3.1", "known_error": "In our tests on 28 metals, its plasma frequencies missed the measured ones by 13% in the median and were mostly too high, most of all in the magnets Fe and FeSn, at 1.7 and 2.6 times the measured."}, "notes": ["BoltzTraP2 interpolated the bands from 264 irreducible k-points. The sums over the Fermi surface are at 300 K, without spin–orbit coupling. The plasma frequency is Drude's, unscreened. All electrons are taken to have one mean free path λ, which isn't calculated. Correlations that make electrons heavier are left out."], "caution": "Some of these results are doubtful; see the notes after them.", "structure": {"cell": {"a": 5.954, "c": 12.863}, "sites": [["Ga", "4d", 0, 0.5, 0.25], ["Ge", "2a", 0, 0, 0], ["Te", "8i", 0.2173, 0.2173, 0.3736]], "relaxed_in": "r²SCAN+rVV10", "starting_structure": "a calculated one from the Alexandria database"}, "values": {"plasma_frequency_eV": 0.63, "rms_fermi_velocity_1e5_m_per_s": 2.45, "resistivity_times_mean_free_path_1e-16_ohm_m2": 336, "lowest_plasma_frequency_eV": 0.62, "highest_plasma_frequency_eV": 0.65, "resistivity_times_mean_free_path_along_best_axis_1e-16_ohm_m2": 316, "resistivity_times_mean_free_path_along_worst_axis_1e-16_ohm_m2": 348}, "ground_state": {"method": "r²SCAN+rVV10", "program": "dft", "energy_above_hull_meV_per_atom": 132, "magnetic_order": "none"}, "notes_on_the_results": {"notes": ["The plasma frequency is 0.62 eV in the ab plane and 0.65 along c, with a root mean square of 0.63. On their own k-mesh, these sums have 0.082 states per eV and atom at the Fermi level.", "The resistivity times λ is 348 × 10⁻¹⁶ Ω m² in the ab plane and 316 along c, with a harmonic mean of 336.", "In this method it has few carriers, whose number rests on a slight overlap of the bands, so these figures are only rough.", "The remaining notes are on the crystal's structure and ground state.", "The ground state's bands, in r²SCAN+rVV10, touch or overlap only slightly, and that functional can close a real gap."]}, "run_times": {"this_property": ["r²SCAN+rVV10 single point with band energies (7 atoms, 200 k-points, bands at 46 k-points): 18 s on 4 vCPUs (Intel Xeon).", "r²SCAN+rVV10 single point with band energies, 4 runs (7 atoms, 200 k-points): from 9 s (bands at 100 k-points) to 37 s (bands at 320 k-points) on 16 vCPUs (Intel Xeon), summing to 1.7 min.", "BoltzTraP2, band interpolation and Boltzmann transport, 3 runs (7 atoms, 2 bands): from 2 s (46 irreducible k-points) to 2 s (264 irreducible k-points) on 4 vCPUs (AMD EPYC), summing to 6 s.", "Together these used 28 vCPU-minutes."]}}